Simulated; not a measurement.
{"formula": "LaAu3Ge", "space_group": "Cm", "property": "Mössbauer parameters", "of": {"nucleus": "197Au"}, "method": {"name": "r²SCAN", "program": "dft", "known_error": "Those of linear gold(I) were 11 to 38% too small, and those of square-planar gold(III) up to 1.9 mm/s off, most of all where the measured one is near zero."}, "notes": ["Spin–orbit coupling is left out, which can move the gradients at and beside Au. In our tests it moved some heavy elements' by next to nothing, and Bi's in Bi₂Se₃ by over half.", "The line was fitted to shifts from −1.47 to +2.45 mm/s, so one outside that range may be further off."], "caution": "The crystal's structure or ground state is in some doubt; see the notes after the results.", "structure": {"cell": {"a": 6.564, "b": 6.557, "c": 6.027, "beta": 123.1}, "sites": [["La", "2a", 0, 0, 0], ["Au", "2a", 0.3724, 0, 0.7926], ["Au", "4b", 0.4962, 0.2218, 0.4816], ["Ge", "2a", 0.6748, 0, 0.2741]], "relaxed_in": "r²SCAN", "starting_structure": "a calculated one from the Alexandria database"}, "values": {"sites": {"Au1": {"isomer_shift_mm_per_s": null, "quadrupole_splitting_mm_per_s": -1.13, "Vzz_1e21_V_per_m2": -10.5, "asymmetry": 0.22, "Vzz_axis": "towards a neighbouring Ge"}, "Au2": {"isomer_shift_mm_per_s": null, "quadrupole_splitting_mm_per_s": -1.5, "Vzz_1e21_V_per_m2": -13.9, "asymmetry": 0.3, "Vzz_axis": "at 18° to its shortest bond (to Ge)"}}}, "ground_state": {"method": "r²SCAN", "program": "dft", "energy_above_hull_meV_per_atom": 34, "magnetic_order": "none"}, "notes_on_the_results": {"notes": ["The parameters are for atoms at rest. Velocities are for the γ ray of 77.3 keV. The splitting has the sign of eQVzz, for the ground level's tabulated quadrupole moment Q of +547 mb (Stone, IAEA, INDC(NDS)-0833, 2021). A site's number counts its element's sites in the structure's order.", "At Au1 the isomer shift comes out as +3.52 mm/s.", "At Au2 the isomer shift comes out as +2.96 mm/s.", "By Löwdin's projections in the DFT code, Au1's d orbitals hold 9.65 electrons, and dxy + dx²−y² − (dxz + dyz)/2 − dz² is +0.03, with z along the axis of Vzz; Au2's d orbitals hold 9.64 electrons, and dxy + dx²−y² − (dxz + dyz)/2 − dz² is +0.06, with z along the axis of Vzz. These counts move charge from anions to cations, so they compare only between sites with like neighbours, and to about 0.03 electron. A positive imbalance makes Vzz more positive, but uneven p orbitals, which aren't counted, often outweigh it.", "The isomer shift is against a source in Pt, from the density at the nucleus by a straight line that is fitted to the measured shifts of 12 sites. It misses those by nearly a fifth of their range, so the shift isn't given as a value.", "The remaining notes are on the crystal's structure and ground state.", "The crystal's relaxation moved far from the starting structure."]}, "run_times": {"this_property": ["r²SCAN single point with electric field gradients (5 atoms, 3,888 k-points): 86 s on 16 vCPUs (Intel Xeon).", "r²SCAN single point with electric field gradients on a coarser k-mesh as a check (5 atoms, 1,800 k-points): 2.4 min on 4 vCPUs (Intel Xeon).", "r²SCAN single point (5 atoms, 864 k-points): 55 s on 4 vCPUs (AMD EPYC).", "Together these used 36 vCPU-minutes."]}}